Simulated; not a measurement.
{"formula": "TlCuSe", "space_group": "P4/nmm", "property": "lattice thermal conductivity", "of": {"temperature_K": 600}, "method": {"name": "the phonons' Boltzmann equation with three-phonon, four-phonon and isotope scattering but none by electrons, and wave-like tunnelling between branches, on forces from r²SCAN+rVV10", "program": "The DFT code, phono3py 4.13 and FourPhonon 1.3, with our own scripts for the force constants", "known_error": "In our tests near 300 K, some in PBEsol, crystals that were too anharmonic for this method or had imaginary modes came out at 0.3 to 4 times the measured value."}, "notes": ["The crystal is taken as perfectly ordered, and any mixing of its elements on one kind of site, as in a solid solution, would usually lower the conductivity, and greatly if their masses differ widely.", "As calculated, the crystal has no gap, or one of under 0.1 eV. Heat that electrons carry, which is most of a good metal's, is left out, and so is their scattering of phonons.", "Wavevectors q are in the reciprocal axes of the conventional cell.", "The vibrations are calculated without spin–orbit coupling, which can shift them with such heavy atoms.", "The remaining notes are on the crystal's structure and ground state.", "r²SCAN+rVV10 puts Cu's and Ag's filled d levels too high, so such a compound's gap is typically 0.6 to 1.1 eV too narrow, and can close."], "caution": "Some of these results are doubtful; see the notes after them.", "structure": {"origin_choice": 2, "cell": {"a": 4.008, "c": 8.336}, "sites": [["Tl", "2c", 0.25, 0.25, 0.3475], ["Cu", "2a", 0.75, 0.25, 0], ["Se", "2c", 0.25, 0.25, 0.8201]], "relaxed_in": "r²SCAN+rVV10", "starting_structure": "a calculated one from the Open Quantum Materials Database"}, "values": {"conductivity_W_per_m_K": null}, "ground_state": {"method": "r²SCAN+rVV10", "program": "dft", "energy_above_hull_meV_per_atom": 26, "magnetic_order": "none"}, "notes_on_the_results": {"notes": ["The conductivity isn't settled, since in displacements as large as thermal motion's at 600 K the cubic forces are 47.0% of the harmonic ones, and we trust force constants of the lattice at rest only up to 30%. The fitted force constants give no imaginary phonon.", "Its phonons' widths are on average 93.9% of their frequencies, counting none as over 100%, where we trust this perturbation theory only up to 8%. Much of the heat would pass by tunnelling between modes, which this method overestimates in a crystal of weakly bound layers, chains or molecules. The solution itself came to 0.17 W/(m K), as a mean over directions. That and the figures below may be far off, and count as no values. In our tests, crystals that were too anharmonic mostly came out at 0.4 to 0.9 times their measured conductivities, but CuI at 4 times. The force constants were fitted to the forces in 108 randomly displaced supercells, without the long-range forces of Born charges, for which the crystal's gap in r²SCAN+rVV10 is too narrow.", "By direction, the solution came to 0.16 W/(m K) in the plane of a and b, and 0.18 along c. The lowest isn't settled, since much of it is tunnelling between modes, which this method overestimates across weakly bound layers or chains.", "The heat capacity is 1.85 MJ/(m³ K). In displacements as large as classical thermal motion's, the cubic forces are 47% of the harmonic ones. The strongest bonds set that figure, which says little of a loosely held atom. Over all the modes, most of which carry little heat, the phonons' widths are on average 93.9% of their frequencies. Four-phonon collisions make 65% of the scattering of those that carry the heat.", "Half of the heat is carried by phonons below 46 cm⁻¹, and nine tenths below 150, in a spectrum that reaches 177 and whose widest gap runs from 96 to 108. Half is carried by free paths of over 0.05 nm, in modes that hold 10% of the heat capacity. Half is carried by phonons that are faster than 0.88 km/s, and half by those that live longer than 0.05 ps. These medians follow whichever modes still carry the heat, so more scattering can raise them.", "By frequency, in steps of 20 cm⁻¹ from zero, the shares of the heat are 25, 18, 18, 6, 1, 2, 12 and 13%, with 5% above 160. By branch, counted from the lowest at each wavevector, the first 6 carry 7, 16, 12, 8, 7 and 5%, and the other 12 together 46%.", "These are the 8 modes with the largest shares of the heat on this mesh of 2,023 wavevectors, each with its number of equivalent wavevectors, its frequency, speed and lifetime, and their joint share: branch 3 at q = (1/17, 0, 0), ×4, 13 cm⁻¹, 2.5 km/s, 0.67 ps, 3.8%; branch 2 at q = (1/17, 1/17, 0), ×4, 11 cm⁻¹, 1.5 km/s, 1.7 ps, 3.0%; branch 2 at q = (1/17, 0, 0), ×4, 6 cm⁻¹, 1.1 km/s, 1.9 ps, 2.2%; branch 2 at q = (1/17, 1/17, 1/7), ×8, 12 cm⁻¹, 1.4 km/s, 0.61 ps, 1.9%; branch 2 at q = (2/17, 1/17, 1/7), ×16, 16 cm⁻¹, 1.4 km/s, 0.34 ps, 1.5%; branch 3 at q = (1/17, 0, 1/7), ×8, 16 cm⁻¹, 2.1 km/s, 0.16 ps, 1.2%; branch 3 at q = (0, 0, 1/7), ×2, 12 cm⁻¹, 2.1 km/s, 0.38 ps, 0.9%; branch 3 at q = (1/17, 1/17, 0), ×4, 16 cm⁻¹, 2.2 km/s, 0.20 ps, 0.8%. The modes nearest Γ also stand for the longer waves that the mesh misses, so their shares, and those of the lowest frequencies, depend on the mesh. The four-phonon rates are sampled at random, so the lifetime and share of a mode that is scattered mostly that way can be far off.", "It would be 32% higher without four-phonon scattering, the same with one isotope of each element, and the same by relaxation times. Tunnelling between modes gives 93% of it, or 0.16 W/(m K), which is left out of the shares of the heat above. In grains of 100 nm, whose walls scatter every phonon, it is 0.17 W/(m K), or 100% as much. That includes 0.16 W/(m K) of tunnelling, which was calculated again with the walls' scattering added to the modes' widths. Of the heat in those grains, tunnelling aside, half is carried below 46 cm⁻¹ and nine tenths below 150, and the lowest three branches carry 34%. Tunnelling isn't calculated again for the mean values without four-phonon scattering and with one isotope of each element, but is held at 0.16 W/(m K).", "By the fitted force constants, the lowest optical mode at Γ is 22 cm⁻¹, moving the atoms mostly perpendicular to c, with 60% of its kinetic energy on Tl, 22% on Cu and 18% on Se; and the lowest mode of the waves that double the cell, at Z, is 14 cm⁻¹, moving the atoms mostly perpendicular to c, with 49% of its kinetic energy on Tl, 27% on Se and 24% on Cu. Under 40 cm⁻¹ the fit can be off by tens of cm⁻¹, and can hide a weak instability. A mode can be low because its atoms are heavy, so these shares needn't show which atom is held most loosely.", "At 600 K its phonons are strongly damped. Heat then also shifts their frequencies, which is left out, and can change the value by a third or more.", "A separate calculation of its harmonic spectrum, by frozen waves, found no imaginary mode at its own wavevectors.", "The remaining notes are on the crystal's structure and ground state.", "Another structure of this formula, one built by analogy with a form of TlAgSe, in space group Pnma, lies 11 meV per atom below the crystal.", "Spin–orbit coupling takes the ground state's density of states at the Fermi level from 0.00 to 0.03 per eV per atom."]}, "run_times": {"this_property": ["Drawing of randomly displaced supercells: 1 s on 4 vCPUs (AMD EPYC).", "r²SCAN+rVV10 single point, 112 runs: from 8 s (24 atoms, 3×3×3 k-mesh) to 45 s (30 atoms, 4×4×4 k-mesh) on 16 vCPUs, summing to 34 min.", "phono3py and FourPhonon, phonon Boltzmann transport with three-phonon scattering and randomly sampled four-phonon processes, after a fit of force constants to given forces (6 atoms, 2,023 three-phonon q-points): 4.1 min on 16 vCPUs (Intel Xeon).", "Together these used 10 vCPU-hours."]}}